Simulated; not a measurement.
{"formula": "Hf3TiO8", "space_group": "I-42m", "property": "core-level shift in X-ray photoemission", "of": {"line": "Ti 2p", "reference": "titanium, in space group 194"}, "method": {"name": "r²SCAN without spin–orbit coupling, with a core electron taken out of one atom in a supercell of 96 atoms, and the valence electrons relaxed (ΔSCF). Our own script subtracts the reference crystal's result", "program": "VASP 6.6.1, with our DFT code and pydefect 0.10.1 for a charged supercell's images", "known_error": "In our tests on 16 lines of oxides with a gap, 11 shifts were 0.4 to 1.5 eV above the measured ones, by 1.1 on average, and the others, which were Ti's and those of the narrow-gap Bi₂O₂Se, were up to 0.8 below them."}, "notes": ["The hole leaves the supercell charged. The screening part includes a correction of +0.40 eV for its periodic images, with the electrons' permittivity of 4.6 to 5.2 that our DFT code gives in r²SCAN.", "Counted from the valence band's top, as the known error's measurements of such crystals are too, a shift tells as much of that top as of the atom's charge. Counted from the Fermi level, as most spectra are, the line would lie higher by up to that top's real distance from the conduction band. The top is r²SCAN's, whose error differs between kinds of state, so a small shift between two crystals with unlike tops may be the functional's.", "A positive shift is a higher binding energy than the reference's. The initial-state part is from the level's depth in the ground state, and the screening part is positive where the hole is screened less well than in the reference. Satellites, vibrations and surfaces are left out.", "The level's depth is from the crystal's own cell, and the screening part from two runs of the supercell with the same settings, with the hole and without. There the hole's atom is a species of its own, and the others may have softer PAW files.", "The reference was calculated at its measured structure.", "The remaining notes are on the crystal's structure and ground state.", "In a wide-gap oxide of Ti, V, Nb, Ta, Mo or W, the gap in r²SCAN is typically 0 to 15% below the measured edge of absorption, by our tests."], "values": {"binding_energy_from_the_valence_band_top_eV": 455.07, "binding_energy_shift_eV": 1.27, "initial_state_part_eV": -0.69, "screening_part_eV": 1.96, "counted_from": "the valence band's top", "reference_counted_from": "the Fermi level"}, "structure": {"cell": {"a": 5.012, "c": 10.408}, "sites": [["Hf", "2a", 0, 0, 0], ["Hf", "4d", 0, 0.5, 0.25], ["Ti", "2b", 0, 0, 0.5], ["O", "8i", 0.208, 0.208, 0.1572], ["O", "8i", 0.2238, 0.2238, 0.4084]], "relaxed_in": "r²SCAN", "starting_structure": "an ordered model of a disordered alloy, made by putting other elements into a structure from the Materials Project or the Crystallography Open Database and relaxing it with the learned potential PET-OMat"}, "ground_state": {"method": "r²SCAN", "program": "our DFT code", "energy_above_hull_meV_per_atom": 35, "magnetic_order": "none"}, "run_times": {"this_property": ["Our DFT code, r²SCAN DFPT permittivity and Born charges with their ground state (12 atoms, 75 k-points, further k-points of its own for the field's response): 16 s on 4 vCPUs (AMD EPYC).", "pydefect, image-charge correction: 2 s on 4 vCPUs (AMD EPYC).", "Its runs, timed or not, include those on its reference."]}}